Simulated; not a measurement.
{"step": "SiBrI2* → SiBrI* + I*", "face": "HfSi(210)", "about": "Part of a network of reactions for the thermal atomic layer deposition of HfSi on itself. The slab was cut from the crystal at rev-vdW-DF2's lattice (a = 6.878, b = 3.778, c = 5.234 Å), and is 6.0 Å thick, with its lowest 42% of atoms held and Si outermost. In rev-vdW-DF2 it had the lowest surface energy of 39 endings of 9 low-index faces that aren't polar, each in its smallest cell, at chemical potentials midway between those of the film's equilibria with its two neighbouring solids. In rev-vdW-DF2's tests of this slab with Cl, CO and an adatom, a finer k-mesh than the energies' moved an energy of adsorption by up to 0.004 eV (0.2%), a wider cell (where the site was the same) by 0.009 eV (0.5%), and more held layers by 0.07 eV (4.1%), where the percentages are of those energies' mean size.", "method": "Plane-wave PAW DFT in our DFT code. rev-vdW-DF2 made the structures and vibrations, from starts that learned potentials proposed, and r²SCAN+rVV10, optB88-vdW and RPBE are single points on those structures. optB88-vdW is close kin to rev-vdW-DF2, so their agreement shows little, and RPBE has no dispersion, so it binds large fragments too weakly. A star marks what is adsorbed. Each fragment is alone in its cell on a clean face, where a film that grows is crowded and rough. Energies are electronic, with no zero-point energy unless they say so. The slab is Hf24Si24, with its lowest 20 atoms held, in a cell of 1.07 nm² by 22.5 Å, with a dipole correction. Its k-mesh is 2×2 shifted for structures and 3×3 for energies, which are extrapolated from a Gaussian smearing of 0.2 eV. Each energy had a search for lower electronic states. rev-vdW-DF2's also tested for a magnet, and the other methods have spin only where it found one. Wavenumbers are with the slab held still, so by the reduced mass the stretch of a bond to one of its atoms is too low, by up to about half where that atom is much the lighter. Reactants and products are each at their lowest found, and apart, from runs that aren't among those timed here. Atoms count as bonded within 1.22 times the sum of their covalent radii plus 0.1 Å, and hollows of different stacking aren't told apart.", "search": "The learned potential PET-MAD began 18 scans and 40 guesses with the bonds half made, and refined the lowest, which it also tried at 24 other places. Another learned potential climbed from 32 copies of the lowest tops. DFT tried 3 of the lowest paths, and a lower one may exist. Moves between sites and conformers are taken to be faster than the step. One calculator jumped between all these structures, which is the likely cause of any warning on its trajectory's energy.", "known_errors": ["Against 15 barriers of small molecules on Ru, Rh, Ir and NiAl, derived from measurements (three are those of functionals that match molecular beams, one of them RPBE), the mean absolute error was 0.41 eV (46% of the mean size) in rev-vdW-DF2, 0.50 (55%) in r²SCAN+rVV10, 0.35 (39%) in optB88-vdW and 0.16 (18%) in RPBE. On average rev-vdW-DF2 put the 7 from the gas 0.56 eV (77%) too low, the 5 splittings on the surface 0.29 eV (31%) too low and the 3 recombinations 0.28 eV (22%) too high. In rev-vdW-DF2, 29 differences between them of over 0.2 eV (0.87 on average) were 58% off, and 86% had the right sign. So rev-vdW-DF2 missed our pass mark (0.2 eV and 25%, with differences under 50% off and 85% right in sign). RPBE met it. Trends between faces are barely tested. No measured case had a halogen, a precursor or a large ligand, or was on Mo or a silicide.", "A random 162 steps were searched again on PET-MAD alone, about three times as hard and from another seed. In rev-vdW-DF2 its top was over 0.1 eV lower (about 14% of a typical barrier) in 24, and that much higher in 11. Only 10 of the lower ones were converged saddles that lead to the products, and those were at most 0.5 eV lower.", "As a test of the program alone, VASP made r²SCAN+rVV10 single points on the same structures for 1099 steps of smaller fragments without spin. Its barriers differed from our DFT code's by a mean 0.004 eV (0.6% of their mean size), and by at most 0.03."], "outcome": "The top is a saddle that was converged on DFT's forces, with a negative curvature along its mode. DFT relaxations from its two sides gave the structures before and after it. Those could stop at 0.05 eV/Å, so either may be a shelf and no true minimum.", "top_above_the_reactants_eV": {"rev-vdW-DF2": 0.06, "r²SCAN+rVV10": 0.07, "optB88-vdW": 0.05, "RPBE": 0.06, "range": "0.02 eV, of values near zero (0.02 eV without RPBE)"}, "reaction_energy_eV": {"rev-vdW-DF2": -0.36, "r²SCAN+rVV10": -0.35, "optB88-vdW": -0.36, "RPBE": -0.3, "range": "0.06 eV, 18% of their mean size (0.01 eV without RPBE)", "signs": "agree"}, "rates": {"about": "By transition-state theory, at kT/h over the highest in free energy of the top and the two sides, with no tunnelling, diffusion or count of equivalent paths. Where two fragments meet, a constant is per site, and is to be multiplied by both coverages. The adsorbate's atoms vibrate harmonically on a rigid slab, with imaginary modes and those under 50 cm⁻¹ raised to that, which understates the entropy of what is loosely bound.", "°C": [200, 300, 400], "forward": {"rev-vdW-DF2_zero_point_change_to_the_top_eV": -0.01, "rev-vdW-DF2_prefactor_over_the_top_at_300_°C_per_s": "3.1e+12", "log10_rate_constant_per_s": {"rev-vdW-DF2": [12.0, 12.1, 12.1], "r²SCAN+rVV10": [11.8, 11.9, 12.0], "optB88-vdW": [12.0, 12.1, 12.2], "RPBE": [11.9, 12.0, 12.1], "range": [0.2, 0.2, 0.2], "range_without_RPBE": [0.2, 0.2, 0.2]}}, "backward": {"rev-vdW-DF2_zero_point_change_to_the_top_eV": 0.0, "rev-vdW-DF2_prefactor_over_the_top_at_300_°C_per_s": "2.3e+12", "log10_rate_constant_per_s": {"rev-vdW-DF2": [7.9, 8.7, 9.2], "r²SCAN+rVV10": [7.9, 8.7, 9.2], "optB88-vdW": [8.0, 8.8, 9.3], "RPBE": [8.6, 9.2, 9.7], "range": [0.7, 0.5, 0.5], "range_without_RPBE": [0.1, 0.1, 0.1]}}}, "in_rev-vdW-DF2": {"apart": {"SiBrI2*": "Si to 1 Hf; I to 1 Hf (×2)", "SiBrI*": "Br to 1 Hf; Si to 2 Hf; I to 1 Hf", "I*": "I to 1 Hf"}, "along_the_path": {"before": {"eV_against_the_top_on_the_structures_mesh": -0.06, "parting_Si2–I3_Å": 2.75, "bonded": "Si to 1 Hf; I to 1 Hf (×2)"}, "top": {"eV_against_the_top_on_the_structures_mesh": 0.0, "parting_Si2–I3_Å": 3.25, "bonded": "Si to 1 Hf; I to 1 Hf (×2)"}, "after": {"eV_against_the_top_on_the_structures_mesh": -0.13, "parting_Si2–I3_Å": 4.56, "bonded": "Si to 2 Hf and 1 Si; I to 1 Hf (×2)"}}, "at_the_top": {"bonds_to_the_slab_Å": {"Si2–Hf(s)": [2.6], "I3–Hf(s)": [2.85], "I4–Hf(s)": [2.95]}, "own_bonds_Å": {"Br1–Si2": 2.27, "Si2–I4": 2.65}, "bader_charge_e": -0.83, "bader_charges_e": {"Br1": -0.63, "Si2": 0.71, "I3": -0.49, "I4": -0.42}, "work_function_eV": {"clean": 4.4, "with_it": 4.9}, "d_band_centre_of_the_bonded_atoms_when_clean_eV": 1.4, "largest_move_of_a_slab_atom_Å": 0.21, "wavenumbers_cm-1": "61i 26 28 37 50 68 82 95 114 122 259 397", "structure_Å": "Br1 0.00 0.00 3.36; Si2 -1.28 -0.84 1.68; I3 -1.63 -3.95 2.60; I4 -3.72 -0.33 2.58; Hf(s) -0.87 -1.08 -0.88; Hf(s) -1.51 -4.36 -0.22; Hf(s) -3.89 0.28 -0.30"}}, "run_times": ["a search for a fragment's poses with the learned potential PET-MAD (52 atoms): 254 s on 16 vCPUs (AMD EPYC).", "a search for a step's saddles with the learned potential PET-MAD (52 atoms): 572 s on 16 vCPUs (Intel Xeon).", "rev-vdW-DF2 search for a saddle and its ends in our DFT code, with the learned potential PET-MAD choosing the steps, 2 runs (52 atoms): 109 to 1,077 s each on 16 vCPUs (AMD EPYC, Intel Xeon).", "rev-vdW-DF2 relaxation of a slab in our DFT code (48 atoms): 69 s on 16 vCPUs (Intel Xeon).", "rev-vdW-DF2 single point on a slab in our DFT code, with a search for lower electronic states, 3 runs (48 to 52 atoms): 25 to 248 s each on 16 vCPUs (Intel Xeon).", "r²SCAN+rVV10 single point on a slab in our DFT code, with a search for lower electronic states, 2 runs (48 to 52 atoms): 78 to 90 s each on 16 vCPUs (AMD EPYC).", "optB88-vdW single point on a slab in our DFT code, with a search for lower electronic states, 2 runs (48 to 52 atoms): 46 to 50 s each on 16 vCPUs (AMD EPYC, Intel Xeon).", "RPBE single point on a slab in our DFT code, with a search for lower electronic states, 2 runs (48 to 52 atoms): 24 to 43 s each on 16 vCPUs (AMD EPYC).", "searches for saddles and their ends with a learned potential, and not DFT (52 atoms): 11 s on one shared H100.", "rev-vdW-DF2 force constants of an adsorbate by finite differences in our DFT code (52 atoms): 431 s on 16 vCPUs (Intel Xeon)."]}